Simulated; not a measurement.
{"formula": "Sc2Co2Cu", "space_group": "P4/mbm", "property": "relaxed structure and formation energy", "method": {"name": "r²SCAN", "program": "dft", "known_error": "On magnetic metals in our tests, it missed measured formation enthalpies by 0.08 eV per atom and volumes by 2% on average. Its competing phases and elements may have used any of our builds. Put on one zero, their energies agreed within 0.13 meV per atom in nine of ten, but about one magnetic run in fifty ended in another state."}, "notes": ["A learned potential took the relaxation's first steps, and DFT finished it. No distortion of lower symmetry was looked for, except any that an order of spins or orbitals brings, so the crystal may be unstable against one.", "The hull is built from a list of measured and predicted phases of these elements, in the same method. Most of those were relaxed by a learned potential and then loosely by DFT, which in a few left the potential's cell as it was.", "In our tests the cohesive energies of 22 transition metals missed by 0.4 eV per atom on average, and a compound carries its elements' errors in proportion.", "The states at the Fermi level are averaged over about 0.1 eV.", "The formation energy is relative to hcp Sc (ferromagnetic in r²SCAN, unlike the real metal; the moments lower that metal by about 40 meV per Sc atom), ferromagnetic fcc Co (lower in r²SCAN than its usual form) and fcc Cu.", "Our list of phases has no other structure of this formula, so none was compared.", "r²SCAN puts the magnetic metals Cr, Fe and Co too low in energy beside many of their compounds, so one that has been made can seem unstable, most of all where that element is among its competing phases. In our tests, the formation energies of CoSb, Co₂P, Zr₂Co, HfCo₂, FeGe, FeSi and Cr₃Si lay about 0.1 to 0.2 eV per atom above measured ones, but those of Pt's alloys with Cr or Fe (CrPt₃, FePt, FePt₃ and Fe₃Pt) lay about as far below.", "r²SCAN can give a metal moments that are too large, or that the real one lacks, and can choose the wrong order."], "structure": {"cell": {"a": 6.614, "c": 3.531}, "sites": [["Sc", "4g", 0.1756, 0.6756, 0], ["Co", "4h", 0.3743, 0.8743, 0.5], ["Cu", "2b", 0, 0, 0.5]], "relaxed_in": "r²SCAN", "before_relaxation": {"source": "a calculated one from the Alexandria database", "space_group": "P4/mbm", "cell": {"a": 6.41, "c": 3.726}, "sites": [["Sc", "4g", 0.178, 0.678, 0], ["Co", "4h", 0.3737, 0.8737, 0.5], ["Cu", "2b", 0, 0, 0.5]]}}, "values": {"formation_energy_eV_per_atom": -0.106, "energy_above_hull_meV_per_atom": 174, "cohesive_energy_eV_per_atom": 4.39, "band_gap_eV": 0.0, "states_at_fermi_level_per_eV_per_atom": 0.65, "unenhanced_sommerfeld_coefficient_mJ_per_K2_per_mol_of_atoms": 1.52, "density_g_per_cm3": 5.83, "volume_Å3_per_atom": 15.45, "magnetic_order": "ferromagnetic", "kind_of_order_is_decided_in_this_method": true, "net_moment_μB_per_formula_unit": 1.53, "dimensions_of_bonding": 3, "is_polar": false, "nearest_neighbours_Å": {"Co–Co": 2.35, "Sc–Co": 2.56, "Co–Cu": 2.61}, "neighbours": {"Sc": "6 Co (2 at 2.56 and 4 at 2.68 Å), 4 Cu at 3.01 Å and 7 Sc (1 at 3.28, 4 at 3.45 and 2 at 3.53 Å)", "Co": "1 Co at 2.35 Å, 6 Sc (2 at 2.56 and 4 at 2.68 Å) and 2 Cu at 2.61 Å", "Cu": "4 Co at 2.61 Å and 8 Sc at 3.01 Å [distorted cuboctahedron]"}, "shortest_distances_of_other_pairs_Å": {"Cu–Cu": 3.53}, "lowest_mixture_of_other_formulas": [{"formula": "Sc2CoCu2", "space_group": "I4/mmm", "share_of_atoms": 0.4, "formation_energy_eV_per_atom": -0.274, "structure_is_by_analogy": true}, {"formula": "ScCo2", "space_group": "Fd-3m", "share_of_atoms": 0.36, "formation_energy_eV_per_atom": -0.275, "structure_is_from": "the Materials Project"}, {"formula": "Sc3Co2Cu", "space_group": "P4/mmm", "share_of_atoms": 0.24, "formation_energy_eV_per_atom": -0.297, "structure_is_from": "Alexandria"}], "energy_above_that_mixture_meV_per_atom": 174}, "run_times": {"relaxation_and_ground_state": ["The learned potential PET-OMat, first guess at the structure, which DFT may not use (10 atoms): 11 s on 4 vCPUs (AMD EPYC).", "r²SCAN single point, 9 runs: from 14 s (10 atoms, 54 k-points, spin-polarised) to 71 s (10 atoms, 300 k-points, spin-polarised, light settings) on 4 vCPUs (Intel Xeon), summing to 5.7 min.", "r²SCAN single point, 10 runs (spin-polarised): from 19 s (20 atoms, 144 k-points, light settings) to 92 s (40 atoms, 144 k-points) on 16 vCPUs, summing to 7.2 min.", "r²SCAN relaxation, 8 runs: from 33 s (20 atoms, 128 k-points, spin-polarised, 2 steps) to 7.1 min (40 atoms, 64 k-points, spin-polarised, 11 steps) on 16 vCPUs (Intel Xeon), summing to 15 min.", "r²SCAN relaxation (10 atoms, 224 k-points, 7 steps): 45 s on 4 vCPUs (Intel Xeon).", "r²SCAN relaxation (20 atoms, 128 k-points, spin-polarised, 10 steps): 9.6 min on 16 vCPUs (Intel Xeon).", "r²SCAN single point with band energies (10 atoms, 576 k-points, bands at 158 k-points, spin-polarised): 39 s on 16 vCPUs (Intel Xeon).", "Together these used 9.0 vCPU-hours."]}}